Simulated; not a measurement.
{"formula": "AgAlS2", "space_group": "I-42d", "property": "lattice thermal conductivity", "of": {"temperature_K": 300}, "method": {"name": "the phonons' Boltzmann equation with three-phonon, four-phonon and isotope scattering, and wave-like tunnelling between branches, on forces from r²SCAN", "program": "The DFT code, phono3py 4.13 and FourPhonon 1.3, with our own scripts for the force constants", "known_error": "In our test of r²SCAN near 300 K on 7 crystals with such strongly damped phonons, it was typically a factor of 1.4 from the measured value, and mostly too low."}, "notes": ["The conductivity is a mean over directions, for the perfect lattice as it is at 0 K, whether or not that survives to this temperature.", "The force constants were fitted to the forces in 140 randomly displaced supercells, with Born charges found by perturbation theory with r²SCAN.", "The strongest bonds set the cubic forces' share, which says little of a loosely held atom.", "The carriers' medians are weighted by the heat that each mode carries, and that of the free path needn't be the product of the other two. These medians follow whichever modes still carry the heat, so more scattering can raise them.", "Branches are counted from the lowest at each wavevector.", "The phonons' mesh has 1,210 wavevectors, and a listed mode's share of the heat is that of all its equivalent wavevectors together. The modes nearest Γ also stand for the longer waves that the mesh misses, so their shares, and those of the lowest frequencies, depend on the mesh. The four-phonon rates are sampled at random, so the lifetime and share of a mode that is scattered mostly that way can be far off.", "Tunnelling between branches is in the conductivity, and is left out of the shares of the heat and of the medians. Tunnelling isn't calculated again for any figure in grains, with one isotope or without four-phonon scattering.", "The grains' walls are taken to scatter every phonon.", "Wavevectors q are in the reciprocal axes of the conventional cell.", "The remaining notes are on the crystal's structure and ground state.", "r²SCAN puts Cu's and Ag's filled d levels too high, so such a compound's gap is typically 0.6 to 1.1 eV too narrow, and can close."], "caution": "Some of these results are doubtful; see the notes after them.", "values": {"conductivity_W_per_m_K": 1.2, "conductivity_by_axis_W_per_m_K": {"a": 1.2, "b": 1.2, "c": 1.1}, "isotopically_pure_conductivity_W_per_m_K": 1.2, "conductivity_in_100_nm_grains_W_per_m_K": 0.96, "lattice_thermal_diffusivity_mm2_per_s": 0.68, "isochoric_heat_capacity_MJ_per_m3_K": 1.71, "heat_carriers": {"median_free_path_nm": 7.6, "median_speed_km_per_s": 1.6, "median_lifetime_ps": 5.5, "percent_of_heat_capacity_that_carries_half_the_heat": 1.7}, "frequency_below_which_heat_is_carried_cm-1": {"50%": 39, "90%": 328}, "percent_of_heat_by_frequency_cm-1": {"0 to 50": 61, "50 to 100": 11, "100 to 150": 8, "150 to 200": 4, "200 to 250": 3, "250 to 300": 0, "300 to 350": 6, "350 to 400": 2, "over 400": 4}, "percent_of_heat_by_branch": {"1": 20, "2": 25, "3": 12, "4": 4, "5": 6, "6": 4, "7 to 24": 29}, "modes_that_carry_the_most_heat": [{"branch": 2, "at": "q = (1/11, 0, 0)", "equivalent_wavevectors": 4, "frequency_cm-1": 13, "speed_km_per_s": 2.4, "lifetime_ps": 100, "percent_of_heat": 8.1}, {"branch": 1, "at": "q = (1/11, 0, 1/5)", "equivalent_wavevectors": 8, "frequency_cm-1": 15, "speed_km_per_s": 1.7, "lifetime_ps": 50, "percent_of_heat": 4.1}, {"branch": 3, "at": "q = (1/11, 0, 0)", "equivalent_wavevectors": 4, "frequency_cm-1": 25, "speed_km_per_s": 4.6, "lifetime_ps": 14, "percent_of_heat": 3.9}, {"branch": 3, "at": "q = (0, 0, 1/5)", "equivalent_wavevectors": 2, "frequency_cm-1": 28, "speed_km_per_s": 3.7, "lifetime_ps": 23, "percent_of_heat": 2.9}, {"branch": 2, "at": "q = (2/11, 0, 0)", "equivalent_wavevectors": 4, "frequency_cm-1": 25, "speed_km_per_s": 2.1, "lifetime_ps": 50, "percent_of_heat": 2.4}, {"branch": 1, "at": "q = (1/11, 1/11, 1/5)", "equivalent_wavevectors": 8, "frequency_cm-1": 19, "speed_km_per_s": 1.7, "lifetime_ps": 32, "percent_of_heat": 2.2}, {"branch": 2, "at": "q = (2/11, 1/11, 1/5)", "equivalent_wavevectors": 16, "frequency_cm-1": 28, "speed_km_per_s": 2.0, "lifetime_ps": 14, "percent_of_heat": 2.1}, {"branch": 1, "at": "q = (1/11, 0, 0)", "equivalent_wavevectors": 4, "frequency_cm-1": 12, "speed_km_per_s": 2.2, "lifetime_ps": 26, "percent_of_heat": 1.8}], "heat_capacity_weighted_anharmonic_linewidth_percent_of_frequency": 4.2, "cubic_forces_at_classical_thermal_displacements_percent_of_harmonic": 21, "four_phonon_percent_of_heat_carrying_phonons_scattering": 30, "tunnelling_percent_of_conductivity": 15}, "structure": {"cell": {"a": 5.731, "c": 10.342}, "sites": [["Ag", "4a", 0, 0, 0], ["Al", "4b", 0, 0, 0.5], ["S", "8d", 0.2952, 0.25, 0.125]], "relaxed_in": "r²SCAN", "starting_structure": "a measured one from the Crystallography Open Database"}, "ground_state": {"method": "r²SCAN", "program": "dft", "energy_above_hull_meV_per_atom": 0, "magnetic_order": "none"}, "notes_on_the_results": {"notes": ["The conductivity would be 47% higher without four-phonon scattering, and unchanged in the relaxation-time approximation.", "Our own correction for the longest sound waves, which phono3py's mesh samples poorly, gives 10% of the conductivity.", "At 300 K its phonons are strongly damped. Heat then also shifts their frequencies, which is left out, and can change the value by a third or more.", "A separate calculation of its harmonic spectrum, by frozen waves, found no imaginary mode at its own wavevectors."]}, "run_times": {"this_property": ["Drawing of randomly displaced supercells: 1 s on 4 vCPUs (AMD EPYC).", "r²SCAN single point, 68 runs: from 6 s (40 atoms, 2×2×2 k-mesh) to 24 s (40 atoms, 9 k-points) on 16 vCPUs, summing to 12 min.", "r²SCAN single point, 76 runs: from 9 s (24 atoms, 12 k-points) to 39 s (32 atoms, 12 k-points) on 4 vCPUs (AMD EPYC), summing to 23 min.", "r²SCAN DFPT permittivity and Born charges with their ground state (8 atoms, 5×5×5 k-mesh, 6×6×6 k-mesh for the field's response in a reduced basis): 97 s on 16 vCPUs (Intel Xeon).", "phono3py and FourPhonon, phonon Boltzmann transport with three-phonon scattering and randomly sampled four-phonon processes, after a fit of force constants to given forces (8 atoms, 1,210 three-phonon q-points): 2.4 min on 16 vCPUs (AMD EPYC).", "Together these used 5.7 vCPU-hours."]}}